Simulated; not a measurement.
{"material": "amorphous Si₃₁B₂₆C₂₅H₁₈ at 1.835 g/cm³", "family": "covalent amorphous films", "design": {"base": "Si", "second": "H", "second_percent": 18, "third": "C", "third_percent": 25, "fourth": "B", "fourth_percent": 26, "packing": 77}, "nominal_atomic_percent": {"B": 26.0, "C": 25.0, "H": 18.0, "Si": 31.0}, "method": "One cell of this glass, which learned potentials quenched from the melt and DFT then relaxed. One cell's values scatter about the glass's. Springs hindered gas molecules from forming while it was hot, and where there is Si they also hinder any O from bonding to C or H. The density is an input. So fast a quench leaves far more dangling bonds than a real film has, and the composition may really crystallise or unmix. VASP then calculated the cells in r²SCAN+rVV10 at one k-point, without spin. A cell counts as relaxed if no force is over 0.15 eV/Å. A learned potential proposes how the ions follow a strain or a field, and directions in which it slides are pinned. That can leave one cell's modulus a fifth too high. The moduli are Voigt's averages, an upper bound. Neighbours are counted within 0.4 Å of the sum of their covalent radii but not across four-membered rings, and their means are over the atoms other than hydrogen. The mean bond length averages each kind of bond's median, and leaves out bonds to hydrogen. The formation energy is from the elements' crystals and molecules, whose runs had their own cutoff and k-meshes, with no correction. The electrons' responses are plain r²SCAN's. The spectrum is of independent electrons on a finer mesh, with the empty bands raised by HSE06's shift. The index is at 633 nm, from ε∞ in a finite field, with that spectrum's dispersion. A defect's absorption can pull a cell's index below √ε∞.", "check_against_measurements": {"summary": "Against measurements on deposited films, at their measured densities, this method's mean error, and its root-mean-square error in a change, were: Young's modulus 15% high and 31% (9 cases, and 4 with no value); index 31% high and 76% (10 cases, and 7 with no value); dielectric constant κ 4% low and 23% (13 cases, and 1 with no value). Over amorphous materials of all sorts, they were 1% high and 2% for 50 bond lengths, and 1% high and 13% for 53 coordination numbers. The index did no better than predicting no change. No formation energy or thermal conductivity was compared.", "properties": {"Young's modulus": {"bar": "missed, with an error in a change of 31%, against a bar of 22% and 143% for predicting no change", "least_change_taken_as_resolved": "37%"}, "dielectric constant κ": {"bar": "missed, with an error in a change of 23%, against a bar of 15% and 40% for predicting no change", "least_change_taken_as_resolved": "27%"}, "mean bond length": {"bar": "missed, with an error in a change of 2.7% among films, against a bar of 2% and 22% for predicting no change", "least_change_taken_as_resolved": "4%"}, "mean coordination number": {"bar": "missed, with an error in a change of 13% (15% among films), against a bar of 10% and 69% for predicting no change", "least_change_taken_as_resolved": "17%"}}, "failed": {"refractive index": "an error in a change of 76%, against a bar of 3.5% and 18% for predicting no change"}}, "atoms_in_the_cell": {"B": 29, "C": 28, "H": 21, "Si": 35}, "density_g_per_cm3": 1.835, "youngs_modulus_gpa": 100.542, "mean_coordination": 3.837, "mean_bond_length_angstrom": 1.898, "formation_energy_ev_per_atom": 0.278, "pressure_gpa": -4.232, "bulk_modulus_gpa": 61.409, "shear_modulus_gpa": 40.966, "failures": [], "structure_from_the_learned_potential": {"cubic_cell_side_angstrom": 11.439, "positions_angstrom": {"B": [[7.762, 6.431, 6.62], [10.865, 0.084, 4.202], [6.294, 0.776, 0.835], [3.242, 0.644, 9.858], [5.08, 2.658, 9.395], [10.52, 4.8, 10.385], [11.108, 8.958, 0.918], [11.021, 4.419, 2.373], [6.865, 7.007, 11.345], [1.869, 9.746, 9.792], [10.161, 11.024, 1.114], [0.64, 3.068, 8.122], [5.787, 8.66, 11.359], [3.58, 0.256, 5.854], [6.135, 7.479, 8.661], [9.598, 7.409, 10.531], [6.272, 4.219, 11.403], [8.841, 11.087, 3.274], [10.675, 6.582, 1.098], [10.726, 1.623, 5.09], [1.734, 11.24, 7.834], [3.392, 2.112, 0.519], [8.881, 6.036, 2.976], [3.897, 8.175, 5.664], [8.141, 0.576, 4.642], [3.989, 3.633, 1.05], [1.756, 0.724, 5.365], [5.695, 1.686, 11.0], [1.047, 1.752, 9.132]], "C": [[9.974, 7.878, 0.548], [11.237, 2.961, 1.886], [2.379, 1.061, 8.567], [8.974, 10.322, 1.968], [7.306, 5.48, 11.214], [5.475, 3.945, 1.369], [2.843, 1.777, 5.652], [2.146, 10.93, 6.327], [8.25, 7.425, 3.275], [8.186, 3.251, 2.199], [1.842, 3.771, 7.455], [6.374, 3.021, 10.364], [4.897, 2.737, 7.868], [9.586, 3.612, 10.792], [4.187, 1.765, 10.468], [0.655, 0.999, 4.219], [0.362, 1.214, 10.395], [2.844, 10.69, 10.563], [2.301, 1.36, 1.267], [6.348, 7.927, 10.128], [9.537, 0.972, 3.865], [0.847, 10.211, 8.684], [9.948, 6.107, 9.722], [9.629, 1.016, 0.85], [7.493, 6.882, 8.116], [9.919, 5.5, 1.89], [6.779, 8.12, 1.046], [11.38, 10.355, 0.336]], "H": [[3.228, 7.763, 8.571], [10.617, 9.117, 6.769], [5.591, 11.389, 1.342], [3.098, 8.276, 0.373], [0.416, 6.467, 0.894], [10.567, 6.521, 5.041], [7.977, 10.701, 4.154], [4.346, 0.245, 6.794], [10.559, 0.885, 6.048], [3.18, 4.522, 1.07], [3.932, 10.039, 1.649], [10.793, 3.121, 7.591], [2.331, 4.871, 10.02], [4.078, 11.198, 3.034], [8.32, 0.216, 5.772], [0.311, 4.839, 3.231], [10.766, 10.378, 4.557], [0.249, 8.687, 1.945], [8.463, 2.184, 8.607], [0.208, 4.807, 10.835], [1.791, 8.595, 10.13]], "Si": [[8.091, 8.392, 9.417], [3.691, 6.224, 5.896], [5.479, 8.832, 4.563], [6.488, 2.397, 2.069], [4.642, 4.451, 4.747], [10.998, 10.952, 9.947], [2.68, 3.16, 4.415], [4.388, 7.664, 7.638], [7.897, 4.441, 3.655], [8.138, 5.563, 9.37], [6.319, 1.504, 4.376], [8.088, 3.231, 9.595], [8.544, 8.526, 1.719], [7.57, 7.723, 5.028], [10.13, 3.422, 6.059], [5.754, 5.123, 2.828], [0.359, 8.731, 7.605], [1.828, 4.816, 5.932], [9.598, 2.078, 2.356], [11.07, 5.585, 6.085], [8.687, 4.505, 0.823], [1.318, 2.084, 2.709], [1.457, 0.137, 0.185], [4.783, 11.172, 4.342], [7.903, 4.361, 6.076], [3.139, 2.319, 7.419], [6.309, 7.435, 2.734], [8.088, 0.034, 0.461], [8.646, 10.664, 9.67], [3.903, 9.537, 0.268], [5.868, 3.082, 6.338], [10.686, 2.26, 0.054], [1.359, 4.864, 8.899], [2.249, 9.129, 6.163], [11.223, 6.499, 8.31]]}}, "structure_relaxed_by_dft": {"cubic_cell_side_angstrom": 11.439, "positions_angstrom": {"B": [[7.777, 6.392, 6.595], [10.897, 0.045, 4.158], [6.278, 0.79, 0.806], [3.225, 0.614, 9.804], [5.107, 2.592, 9.383], [10.554, 4.889, 10.43], [11.113, 8.997, 0.992], [11.039, 4.41, 2.347], [6.89, 6.977, 11.333], [1.888, 9.709, 9.763], [10.183, 11.024, 1.075], [0.605, 3.078, 8.112], [5.788, 8.689, 11.33], [3.563, 0.279, 5.925], [6.09, 7.419, 8.624], [9.661, 7.47, 10.571], [6.293, 4.212, 11.388], [8.876, 11.091, 3.249], [10.745, 6.619, 1.198], [10.696, 1.601, 5.015], [1.707, 11.253, 7.803], [3.461, 2.097, 0.467], [8.921, 6.028, 2.993], [3.9, 8.171, 5.663], [8.128, 0.56, 4.597], [4.027, 3.554, 1.149], [1.752, 0.735, 5.328], [5.709, 1.761, 10.981], [1.016, 1.76, 9.109]], "C": [[10.022, 7.885, 0.578], [11.251, 2.947, 1.857], [2.341, 1.067, 8.564], [8.979, 10.319, 1.929], [7.319, 5.463, 11.195], [5.511, 3.988, 1.355], [2.821, 1.797, 5.633], [2.109, 10.945, 6.301], [8.279, 7.444, 3.264], [8.211, 3.25, 2.197], [1.836, 3.802, 7.458], [6.395, 3.041, 10.316], [4.899, 2.648, 7.831], [9.624, 3.651, 10.802], [4.19, 1.716, 10.422], [0.674, 0.982, 4.18], [0.361, 1.216, 10.388], [2.85, 10.666, 10.535], [2.329, 1.379, 1.236], [6.325, 7.882, 10.107], [9.561, 0.956, 3.836], [0.853, 10.189, 8.662], [9.934, 6.184, 9.711], [9.626, 1.003, 0.82], [7.484, 6.871, 8.072], [9.949, 5.506, 1.896], [6.775, 8.116, 1.012], [11.402, 10.347, 0.327]], "H": [[3.209, 7.745, 8.608], [10.617, 9.077, 6.716], [5.503, 11.43, 1.255], [3.147, 8.258, 0.375], [0.51, 6.6, 1.184], [10.517, 6.499, 5.019], [7.932, 10.733, 4.077], [4.32, 0.326, 6.89], [10.525, 0.911, 6.02], [3.154, 4.321, 1.499], [3.929, 10.052, 1.642], [10.764, 3.081, 7.571], [2.248, 4.899, 10.09], [3.973, 11.211, 3.103], [8.299, 0.211, 5.735], [0.33, 4.826, 3.214], [10.768, 10.348, 4.533], [0.158, 8.812, 2.084], [8.524, 2.168, 8.646], [0.121, 5.013, 11.084], [1.807, 8.553, 10.085]], "Si": [[8.011, 8.319, 9.334], [3.671, 6.207, 5.868], [5.49, 8.844, 4.587], [6.512, 2.433, 2.04], [4.627, 4.454, 4.715], [11.066, 10.939, 9.935], [2.644, 3.187, 4.397], [4.332, 7.538, 7.644], [7.909, 4.453, 3.653], [8.164, 5.566, 9.354], [6.313, 1.485, 4.3], [8.144, 3.26, 9.588], [8.535, 8.508, 1.695], [7.6, 7.753, 5.002], [10.122, 3.397, 6.016], [5.785, 5.153, 2.838], [0.369, 8.71, 7.56], [1.8, 4.871, 5.936], [9.62, 2.076, 2.329], [11.029, 5.573, 6.071], [8.725, 4.516, 0.827], [1.323, 2.094, 2.686], [1.487, 0.133, 0.166], [4.748, 11.188, 4.382], [7.898, 4.305, 6.05], [3.082, 2.333, 7.396], [6.316, 7.463, 2.734], [8.073, 0.014, 0.554], [8.718, 10.464, 9.8], [3.924, 9.539, 0.255], [5.855, 3.1, 6.287], [10.685, 2.268, 0.04], [1.323, 4.853, 8.93], [2.271, 9.143, 6.146], [11.226, 6.492, 8.294]]}}, "run_times": ["melt and quenches on learned NEPs in LAMMPS, and an anneal on PET-MAD-S 1.6, 6 runs (113 to 115 atoms): 3,670 to 6,184 s each on 4 vCPUs (AMD EPYC, Intel Xeon).", "r²SCAN+rVV10 relaxation in VASP, 6 runs (113 to 115 atoms): 472 to 877 s each on 16 vCPUs (AMD EPYC, Intel Xeon).", "r²SCAN response to a field in VASP, 2 runs (113 to 115 atoms): 579 to 883 s each on 16 vCPUs (Intel Xeon).", "r²SCAN+rVV10 force constants in VASP (113 atoms): 891 s on 16 vCPUs (Intel Xeon).", "r²SCAN+rVV10 elastic constants in VASP, 6 runs (113 to 115 atoms): 620 to 1,086 s each on 16 vCPUs (AMD EPYC, Intel Xeon).", "HSE06 levels in VASP, 4 runs (113 to 115 atoms): 99 to 121 s each on 16 vCPUs (AMD EPYC, Intel Xeon).", "r²SCAN optical spectrum in VASP, 4 runs (113 to 115 atoms): 320 to 535 s each on 16 vCPUs (AMD EPYC, Intel Xeon).", "r²SCAN response to a field in VASP, with no result, 2 runs: 61 to 75 s each on 16 vCPUs (AMD EPYC).", "a step, with no result: 11,966 s on 16 vCPUs (AMD EPYC)."]}